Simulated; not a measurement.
{"formula": "Na2Pu2O7", "space_group": "C2/m", "property": "electric field gradients and quadrupole couplings", "method": {"name": "r²SCAN+U (U = 1 eV on Pu)", "program": "dft", "known_error": "In our tests on 74 crystals, none a known magnet or with a U, 83 quadrupole couplings lay typically 10% from the measured ones, but small ones can be far off, and in four salts with nearly degenerate d orbitals Fe's Mössbauer splittings were mostly 1.6 to 3 times too large."}, "notes": ["The gradients are for atoms at rest. Vzz is the tensor's principal value of largest size. A coupling is the size of eQVzz/h, for the isotope's tabulated quadrupole moment Q (Stone, IAEA, INDC(NDS)-0833, 2021). A site's number counts its element's sites in the structure's order.", "Spin–orbit coupling is left out, which can move the gradients at and beside Pu. In our tests it moved some heavy elements' by next to nothing, and Bi's in Bi₂Se₃ by over half.", "The gradients are those of the magnetic state, whose order, uneven filling of the orbitals or slight distortion can give a site a gradient or an asymmetry that the structure's symmetry forbids. Where it makes a site's atoms differ, the largest is given. An NQR line leaves out the hyperfine field of that order, which would split it.", "The remaining notes are on the crystal's structure and ground state.", "With spin–orbit coupling a gap in r²SCAN+U is usually too narrow, so it needn't be nearer the real one than the gap without.", "r²SCAN+U can choose the wrong magnetic order, or give one to a crystal that really has none."], "caution": "Some of these results are doubtful; see the notes after them.", "structure": {"cell": {"a": 12.532, "b": 8.043, "c": 6.671, "beta": 110.96}, "sites": [["Na", "2a", 0, 0, 0], ["Na", "2b", 0, 0.5, 0], ["Na", "4h", 0, 0.248, 0.5], ["Pu", "4e", 0.25, 0.25, 0], ["Pu", "4i", 0.2572, 0, 0.5444], ["O", "4i", 0.1013, 0, 0.4377], ["O", "4i", 0.2846, 0, 0.9268], ["O", "4i", 0.4142, 0, 0.6354], ["O", "8j", 0.0957, 0.213, 0.9008], ["O", "8j", 0.2397, 0.285, 0.6936]], "relaxed_in": "r²SCAN+U (U = 1 eV on Pu)", "starting_structure": "a guess, made by putting other elements into another crystal's structure, and relaxing or resizing it with learned potentials"}, "values": {"sites": {"Na1": {"Vzz_1e21_V_per_m2": 1.68, "asymmetry": 0.21, "Vzz_axis": "at 85° to its shortest bond (to O)", "isotope": "23Na", "quadrupole_coupling_size_MHz": 4.22, "highest_NQR_line_MHz": 2.12}, "Na2": {"Vzz_1e21_V_per_m2": -1.68, "asymmetry": 0.46, "Vzz_axis": "towards a neighbouring O", "isotope": "23Na", "quadrupole_coupling_size_MHz": 4.22, "highest_NQR_line_MHz": 2.19}, "Na3": {"Vzz_1e21_V_per_m2": 0.39, "asymmetry": 0.73, "Vzz_axis": "at 59° to its shortest bond (to O)", "isotope": "23Na", "quadrupole_coupling_size_MHz": 0.968, "highest_NQR_line_MHz": 0.526}, "Pu1": {"Vzz_1e21_V_per_m2": null}, "Pu2": {"Vzz_1e21_V_per_m2": null}, "O1": {"Vzz_1e21_V_per_m2": 3.79, "asymmetry": 0.06, "isotope": "17O", "quadrupole_coupling_size_MHz": 2.35, "highest_NQR_line_MHz": 0.703}, "O2": {"Vzz_1e21_V_per_m2": -4.75, "asymmetry": 0.42, "isotope": "17O", "quadrupole_coupling_size_MHz": 2.94, "highest_NQR_line_MHz": 0.855}, "O3": {"Vzz_1e21_V_per_m2": 3.8, "asymmetry": 0.11, "isotope": "17O", "quadrupole_coupling_size_MHz": 2.35, "highest_NQR_line_MHz": 0.704}, "O4": {"Vzz_1e21_V_per_m2": 5.7, "asymmetry": 0.32, "isotope": "17O", "quadrupole_coupling_size_MHz": 3.53, "highest_NQR_line_MHz": 1.04}, "O5": {"Vzz_1e21_V_per_m2": -5.72, "asymmetry": 0.75, "isotope": "17O", "quadrupole_coupling_size_MHz": 3.54, "highest_NQR_line_MHz": 0.976}}}, "ground_state": {"method": "r²SCAN+U", "program": "dft", "energy_above_hull_meV_per_atom": 0, "magnetic_order": "antiferromagnetic"}, "notes_on_the_results": {"notes": ["In 10²¹ V/m², Vzz comes out as +103 (asymmetry 0.79) at Pu1 and +70.2 (asymmetry 0.14) at Pu2. That isn't given as a value, since the f shell may be partly filled, and this calculation can't be relied on for which of its orbitals are filled.", "The remaining notes are on the crystal's structure and ground state.", "The ground state's moments on plutonium are the spins alone, without the orbital moments that spin–orbit coupling brings. The real moments on plutonium, and their order, may be quite different, or they may vanish.", "The electrons with a U may settle in several states, and this is the lowest that a search found in this cell.", "The ground state's band edges weren't searched for again with spin–orbit coupling, so its gap with that may be too wide."]}, "run_times": {"this_property": ["r²SCAN+U single point with electric field gradients (44 atoms, 72 k-points, spin-polarised): 1.9 min on 16 vCPUs (AMD EPYC)."]}}